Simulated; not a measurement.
{"material": "amorphous SiO₂/largely crystalline HfO₂ with an oxide layer of 50% Mg and 50% Sr, at 10.9×10¹⁴ cations/cm²", "family": "thinner and thicker dipole layers between amorphous silica and largely crystalline hafnia", "design": {"dopant": "Mg", "codopant": "Sr", "share": 50, "cations": 12}, "added_cations_1e14_per_cm2": {"Mg": 5.44, "Sr": 5.44}, "method": "Learned potentials made this structure. NEP89 quenched the two films, and PET-MAD relaxed them, and then, with every mass set to 25 u, melted the middle of the stack at 5000 K, held it at 3200 K for 4.5 ps, cooled it to 1400 K in 9 ps and then to 100 K, and relaxed it. r²SCAN at 500 eV (PAW, Γ point, dipole correction) then relaxed it for up to 12 steps, towards 0.12 eV/Å. Atoms tagged 0 stayed where the potentials put them, and those tagged 2 moved as one body. The undoped stacks' and crystalline oxides' values were calculated beforehand in the DFT code, with the same PAW files. A threshold shift is the vacuum step of a blank, which is the same stack with a layer of HfO₂, less this stack's. The blank's layer has as many cations as this one. What HSE06 adds to the blank is taken from a blank with eight. No cell was tested for whether bonds still join the silica to the hafnia.", "check_against_measurements": "At this dose the method failed its check. With La, Al and Y, mean shifts from the blank were 0.37 V off, where predicting no shift gives 0.29, though the three came out in the measured order. From the stack with no layer, which wasn't the check's zero, they were 0.20 V off. The measured values were interpolated or scaled from other doses, and the other elements and quantities are unchecked at this one. Measured with Mg alone, in other stacks: −0.2 V (Ritzenthaler et al., ICICDT 2015) and −0.5 V (Sato et al., VLSI Symposium 2008), both at unknown doses. Measured with Sr alone, in other stacks: the most negative of five caps of unknown dose (Kirsch et al., Applied Physics Letters, 2008), whose shifts were 0.25 to 0.6 V in size (Sivasubramani et al., VLSI Symposium 2007).", "limits": "There is no silicon channel, gate metal or fixed charge, and the layer was put at the interface by hand. The potentials have no explicit long-range electrostatics. PET-MAD's energies favour large dipoles more than r²SCAN's do, so it probably exaggerates differences between layers. The slab's free faces can set its gap. The melt's height is fixed by an assumed volume for each oxide, which the added thickness mostly repeats.", "note": "This is one small glass. Its step scatters from glass to glass by 0.6 to 1.2 V, depending on the layer, so only the mean of many is a prediction. A state's shares are as the DFT code divides it among the atoms, and another division would give other shares.", "zero_of_the_shifts": "The blank only adds HfO₂ to HfO₂, which should shift nothing, yet its vacuum step lies 0.41 ± 0.05 V from that of the stack with no layer, for an unknown cause. So the zero of these shifts is unsure by about that much, and those from the blank were mostly more negative than the measured ones.", "threshold_shift_of_all_cells_V": {"mean": -1.234, "standard_error": 0.091, "cells": 128, "mean_from_the_stack_with_no_layer": -0.824}, "r2SCAN": {"vacuum_step_hafnia_less_silica_eV": -0.305, "slab_gap_eV": 4.206, "highest_filled_state_shares": {"Si": 0.0, "O": 0.95, "Hf": 0.04, "Sr": 0.0, "Mg": 0.0}, "lowest_empty_state_shares": {"Si": 0.12, "O": 0.69, "Hf": 0.01, "Sr": 0.08, "Mg": 0.1}, "threshold_shift_V": -1.63, "largest_force_left_eV_per_angstrom": 0.117, "dopants": {"Mg": {"effective_coordination_number": 4.08, "oxygen_bond_angstrom": 1.991, "share_of_its_oxygens_on_Si": 0.75, "share_of_its_oxygens_on_Hf": 0.29}, "Sr": {"effective_coordination_number": 5.81, "oxygen_bond_angstrom": 2.578, "share_of_its_oxygens_on_Si": 0.69, "share_of_its_oxygens_on_Hf": 0.38}}, "Si_O_Si_bridges": 38, "oxygens_on_one_Si": 20, "O_O_bonds": 0}, "structure_from_the_learned_potentials": {"cell_angstrom": [10.5, 10.5, 30.0], "elements": "Si O Si Si Si O O Si O O Si O O O O O Si O Si O O O O Si O Si Si O O O O Si O O O Si Si Si O O O Si Si Si Si O Si O O O O O O Si O O Si O O O O O O O O O Si O O Si O O Hf Hf O O O O Hf O Hf O O O O O O O Hf O O O O Hf Hf O O O Hf Hf O O Hf Hf O O O Hf O O O O O O O Hf Hf O Hf O O O O O O O O Hf O Hf O Hf Hf O O Hf O Hf O Hf O Hf Hf O Sr Sr O O Mg O O Sr O O O Mg Mg Mg Mg Sr O Sr O Mg O O O Sr", "tags": "000101000001100001110101011000110100001110110110101011000011010011101011212221211122111211212222122122212211221122212211112211121211211221221111111111111111111111111111", "positions_angstrom": [[4.517, 4.554, 6.348], [3.075, 4.313, 7.041], [4.161, 9.939, 6.365], [4.105, 5.888, 13.38], [8.043, 7.101, 6.431], [4.45, 0.781, 10.337], [4.951, 3.144, 5.691], [3.866, 0.668, 8.846], [1.1, 3.578, 8.708], [8.564, 9.489, 8.796], [5.426, 1.963, 6.708], [0.642, 1.097, 13.484], [3.285, 1.197, 14.001], [9.339, 2.092, 8.436], [1.422, 2.11, 6.601], [8.844, 5.83, 5.834], [1.598, 0.598, 7.181], [2.679, 6.676, 13.15], [5.672, 1.732, 10.914], [6.992, 5.17, 14.535], [9.036, 8.365, 6.493], [1.489, 5.871, 10.842], [6.899, 2.22, 7.274], [6.422, 6.651, 14.771], [2.257, 0.732, 8.66], [1.472, 6.859, 12.064], [10.242, 0.202, 14.545], [7.51, 6.721, 7.928], [4.508, 1.939, 8.062], [8.569, 0.456, 6.539], [5.402, 2.644, 19.175], [10.3, 8.489, 12.579], [5.689, 4.797, 7.455], [7.287, 4.819, 11.626], [2.621, 10.382, 6.146], [6.006, 6.187, 8.227], [9.541, 4.578, 6.55], [8.461, 1.982, 7.055], [1.298, 8.492, 11.826], [5.846, 5.936, 9.8], [10.491, 9.148, 14.046], [9.264, 9.726, 7.329], [5.828, 4.786, 10.996], [5.071, 6.901, 17.625], [1.624, 3.633, 7.155], [2.125, 3.005, 12.355], [1.937, 2.092, 13.614], [5.227, 0.574, 5.893], [7.021, 3.63, 17.208], [0.638, 4.596, 6.29], [4.621, 5.236, 12.001], [5.017, 7.252, 7.506], [0.334, 0.386, 16.021], [4.952, 1.307, 13.988], [9.304, 4.631, 8.183], [4.519, 5.859, 5.357], [5.155, 7.275, 5.88], [0.322, 10.137, 7.374], [5.137, 7.108, 13.847], [5.459, 1.749, 12.527], [6.736, 7.377, 5.496], [10.402, 6.81, 12.729], [4.384, 8.617, 5.458], [4.37, 9.854, 8.004], [9.05, 8.902, 11.7], [9.96, 3.749, 10.616], [0.321, 3.642, 15.738], [8.979, 3.137, 6.033], [7.144, 1.183, 10.712], [10.008, 3.449, 9.068], [5.45, 3.294, 10.445], [5.65, 2.417, 14.923], [3.637, 2.887, 23.123], [1.954, 6.488, 20.439], [8.88, 1.476, 22.638], [3.639, 1.515, 24.597], [1.89, 4.005, 22.821], [3.884, 3.629, 17.139], [0.138, 2.89, 23.118], [7.192, 2.605, 21.006], [5.299, 1.152, 20.555], [1.493, 0.0, 18.865], [5.385, 1.476, 22.637], [3.635, 6.775, 24.568], [9.402, 3.462, 15.054], [0.129, 5.41, 20.655], [6.085, 7.642, 18.65], [1.892, 9.262, 22.809], [5.377, 6.634, 20.515], [3.674, 5.321, 20.754], [7.137, 4.335, 24.642], [8.99, 5.092, 18.76], [3.634, 4.333, 24.643], [0.14, 8.145, 23.089], [5.385, 5.483, 24.207], [8.886, 4.002, 22.826], [7.148, 10.119, 17.035], [3.643, 9.571, 24.627], [8.89, 0.22, 24.215], [0.056, 9.154, 19.476], [5.385, 4.003, 22.831], [0.139, 4.335, 24.636], [7.14, 8.142, 23.093], [3.595, 3.89, 19.188], [0.136, 6.775, 24.561], [5.383, 6.73, 22.615], [3.606, 2.59, 20.992], [8.83, 6.51, 20.414], [5.394, 9.26, 22.812], [1.889, 6.735, 22.611], [1.732, 7.979, 19.014], [5.274, 10.207, 18.962], [7.134, 1.517, 24.598], [0.141, 9.572, 24.627], [0.139, 1.516, 24.588], [8.866, 1.224, 20.582], [3.641, 8.142, 23.091], [7.134, 6.775, 24.57], [7.266, 3.759, 19.176], [3.731, 7.889, 20.74], [8.912, 2.583, 19.086], [3.475, 0.088, 20.53], [8.881, 6.731, 22.612], [7.144, 9.572, 24.632], [7.029, 5.356, 20.406], [1.99, 2.527, 18.996], [7.14, 0.118, 20.55], [1.889, 5.483, 24.2], [8.93, 7.904, 18.91], [7.134, 2.889, 23.124], [0.171, 2.678, 20.936], [7.24, 9.365, 18.891], [8.887, 5.483, 24.202], [0.064, 7.862, 21.005], [7.128, 7.859, 20.967], [5.392, 0.221, 24.216], [1.893, 1.478, 22.636], [0.196, 3.899, 19.247], [8.89, 9.26, 22.81], [1.893, 0.221, 24.213], [3.999, 4.911, 14.629], [1.839, 1.26, 20.574], [3.301, 9.411, 18.759], [5.8, 6.321, 16.309], [8.954, 6.185, 10.592], [3.275, 9.149, 15.088], [8.647, 0.505, 14.485], [0.78, 5.172, 15.932], [8.286, 10.204, 10.47], [7.518, 7.784, 14.953], [9.062, 10.463, 18.89], [7.773, 3.1, 13.33], [1.886, 5.077, 18.884], [0.097, 0.084, 20.951], [0.286, 2.957, 17.224], [7.225, 9.707, 15.099], [1.435, 3.969, 10.923], [2.684, 4.58, 15.974], [1.595, 1.263, 17.296], [8.71, 1.578, 16.845], [5.397, 10.342, 14.529], [8.794, 5.762, 16.358], [4.791, 5.639, 18.612], [5.568, 4.17, 15.891], [3.214, 0.045, 17.055], [1.666, 2.943, 15.026], [3.882, 7.907, 17.247], [5.223, 1.341, 17.084]]}, "structure_after_r2SCAN": {"cell_angstrom": [10.5, 10.5, 30.0], "elements": "Si O Si Si Si O O Si O O Si O O O O O Si O Si O O O O Si O Si Si O O O O Si O O O Si Si Si O O O Si Si Si Si O Si O O O O O O Si O O Si O O O O O O O O O Si O O Si O O Hf Hf O O O O Hf O Hf O O O O O O O Hf O O O O Hf Hf O O O Hf Hf O O Hf Hf O O O Hf O O O O O O O Hf Hf O Hf O O O O O O O O Hf O Hf O Hf Hf O O Hf O Hf O Hf O Hf Hf O Sr Sr O O Mg O O Sr O O O Mg Mg Mg Mg Sr O Sr O Mg O O O Sr", "tags": "000101000001100001110101011000110100001110110110101011000011010011101011212221211122111211212222122122212211221122212211112211121211211221221111111111111111111111111111", "positions_angstrom": [[4.517, 4.554, 6.348], [3.075, 4.313, 7.041], [4.161, 9.939, 6.365], [4.017, 6.083, 13.342], [8.043, 7.101, 6.431], [4.387, 0.83, 10.352], [4.951, 3.144, 5.691], [3.866, 0.668, 8.846], [1.1, 3.578, 8.708], [8.564, 9.489, 8.796], [5.426, 1.963, 6.708], [0.525, 1.379, 13.495], [3.167, 1.452, 14.035], [9.339, 2.092, 8.436], [1.422, 2.11, 6.601], [8.844, 5.83, 5.834], [1.598, 0.598, 7.181], [2.598, 6.833, 13.014], [5.598, 1.803, 10.93], [6.842, 5.424, 14.578], [9.036, 8.365, 6.493], [1.234, 6.049, 10.794], [6.899, 2.22, 7.274], [6.274, 6.912, 14.78], [2.257, 0.732, 8.66], [1.346, 7.054, 12.012], [10.148, 0.457, 14.557], [7.51, 6.721, 7.928], [4.508, 1.939, 8.062], [8.569, 0.456, 6.539], [5.266, 2.946, 19.211], [10.206, 8.694, 12.594], [5.689, 4.797, 7.455], [7.231, 4.879, 11.639], [2.621, 10.382, 6.146], [6.006, 6.187, 8.227], [9.541, 4.578, 6.55], [8.461, 1.982, 7.055], [1.168, 8.681, 11.769], [5.808, 5.976, 9.794], [10.436, 9.411, 14.03], [9.264, 9.726, 7.329], [5.768, 4.857, 11.018], [4.934, 7.212, 17.657], [1.624, 3.633, 7.155], [2.073, 3.259, 12.391], [1.827, 2.36, 13.652], [5.227, 0.574, 5.893], [6.899, 3.945, 17.235], [0.638, 4.596, 6.29], [4.572, 5.355, 12.007], [5.017, 7.252, 7.506], [0.265, 0.644, 16.025], [4.831, 1.528, 14.026], [9.304, 4.631, 8.183], [4.519, 5.859, 5.357], [5.155, 7.275, 5.88], [0.322, 10.137, 7.374], [5.032, 7.322, 13.778], [5.412, 1.818, 12.547], [6.736, 7.377, 5.496], [10.328, 7.019, 12.783], [4.384, 8.617, 5.458], [4.37, 9.854, 8.004], [8.927, 9.057, 11.741], [9.935, 3.776, 10.605], [0.201, 3.938, 15.764], [8.979, 3.137, 6.033], [7.048, 1.253, 10.634], [10.008, 3.449, 9.068], [5.353, 3.37, 10.476], [5.517, 2.682, 14.919], [3.486, 3.201, 23.169], [1.813, 6.792, 20.487], [8.729, 1.79, 22.684], [3.488, 1.829, 24.644], [1.739, 4.319, 22.867], [3.755, 3.918, 17.173], [-0.013, 3.204, 23.165], [7.048, 2.928, 21.041], [5.154, 1.462, 20.608], [1.344, 0.316, 18.92], [5.234, 1.79, 22.683], [3.484, 7.088, 24.614], [9.284, 3.735, 15.088], [-0.011, 5.714, 20.704], [5.983, 7.933, 18.656], [1.741, 9.575, 22.855], [5.235, 6.948, 20.556], [3.537, 5.633, 20.797], [6.986, 4.649, 24.688], [8.847, 5.408, 18.818], [3.483, 4.646, 24.69], [-0.01, 8.459, 23.136], [5.234, 5.797, 24.253], [8.735, 4.316, 22.873], [7.02, 10.428, 17.087], [3.492, 9.885, 24.674], [8.739, 0.534, 24.261], [-0.092, 9.473, 19.539], [5.234, 4.317, 22.877], [-0.012, 4.649, 24.682], [6.989, 8.455, 23.14], [3.455, 4.195, 19.232], [-0.014, 7.089, 24.607], [5.232, 7.044, 22.661], [3.465, 2.906, 21.031], [8.683, 6.829, 20.464], [5.244, 9.573, 22.858], [1.739, 7.048, 22.657], [1.585, 8.292, 19.082], [5.135, 10.506, 19.025], [6.984, 1.831, 24.645], [-0.009, 9.886, 24.674], [-0.012, 1.83, 24.634], [8.726, 1.542, 20.633], [3.49, 8.456, 23.137], [6.984, 7.089, 24.616], [7.124, 4.07, 19.22], [3.601, 8.211, 20.753], [8.768, 2.897, 19.117], [3.326, 0.404, 20.59], [8.73, 7.045, 22.658], [6.993, 9.886, 24.679], [6.875, 5.671, 20.436], [1.848, 2.846, 19.044], [6.997, 0.441, 20.603], [1.738, 5.797, 24.246], [8.786, 8.219, 18.963], [6.984, 3.202, 23.17], [0.021, 2.989, 20.977], [7.101, 9.674, 18.955], [8.736, 5.796, 24.248], [-0.096, 8.166, 21.052], [6.977, 8.178, 21.0], [5.241, 0.534, 24.262], [1.742, 1.792, 22.682], [0.054, 4.218, 19.303], [8.739, 9.574, 22.856], [1.742, 0.535, 24.259], [3.862, 5.163, 14.629], [1.687, 1.576, 20.627], [3.157, 9.716, 18.851], [5.598, 6.629, 16.302], [8.947, 6.234, 10.658], [3.081, 9.482, 15.204], [8.548, 0.741, 14.527], [0.661, 5.468, 15.942], [8.203, 10.279, 10.439], [7.369, 8.045, 14.977], [8.92, 10.783, 18.944], [7.62, 3.292, 13.469], [1.747, 5.392, 18.933], [-0.051, 0.391, 21.015], [0.164, 3.263, 17.251], [7.097, 9.965, 15.168], [1.364, 4.14, 10.925], [2.562, 4.872, 16.004], [1.476, 1.571, 17.349], [8.62, 1.848, 16.902], [5.246, 10.585, 14.636], [8.621, 6.012, 16.425], [4.634, 5.956, 18.639], [5.424, 4.443, 15.92], [3.086, 0.368, 17.131], [1.539, 3.225, 15.045], [3.746, 8.233, 17.312], [5.091, 1.629, 17.127]]}, "run_times": ["melt and quench of 2 cells with the learned potential PET-MAD, 64 runs (168 atoms): 3,238 to 5,884 s each on 4 vCPUs (AMD EPYC, Intel Xeon).", "r²SCAN relaxation, 128 runs (168 atoms): 125 to 979 s each on 16 vCPUs (AMD EPYC, Intel Xeon).", "HSE06 single point, 4 runs (168 atoms): 448 to 914 s each on 16 vCPUs (AMD EPYC, Intel Xeon)."]}